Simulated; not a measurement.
{"formula": "Sr2IrSn6", "space_group": "Amm2", "property": "Mössbauer parameters", "of": {"nucleus": "193Ir"}, "method": {"name": "r²SCAN", "program": "dft", "known_error": "These runs use's own PAW data, which differ from the ground state's."}, "notes": ["Spin–orbit coupling is left out, which can move the gradients at and beside Ir and Sn. In our tests it moved some heavy elements' by next to nothing, and Bi's in Bi₂Se₃ by over half.", "The remaining notes are on the crystal's structure and ground state.", "r²SCAN puts grey tin, the reference for Sn, about 0.1 eV per atom too far below white tin, the metal (against the real difference in Mehl et al., arXiv:2010.07168). So a metal's formation energy can be about 0.1 eV too high for each Sn atom, as our fit to measured intermetallics also finds, with a wide scatter. That changes its energy above the hull only where elemental Sn is a competing phase."], "structure": {"cell": {"a": 4.601, "b": 4.455, "c": 25.355}, "sites": [["Sr", "2a", 0, 0, 0], ["Sr", "2a", 0, 0, 0.3305], ["Ir", "2b", 0.5, 0, 0.5534], ["Sn", "2a", 0, 0, 0.6082], ["Sn", "2a", 0, 0, 0.7216], ["Sn", "2b", 0.5, 0, 0.1102], ["Sn", "2b", 0.5, 0, 0.2242], ["Sn", "2b", 0.5, 0, 0.4511], ["Sn", "2b", 0.5, 0, 0.8815]], "relaxed_in": "r²SCAN", "starting_structure": "a calculated one from the Alexandria database"}, "values": {"sites": {"Ir": {"isomer_shift_mm_per_s": -0.32, "quadrupole_splitting_mm_per_s": -2.14, "Vzz_1e21_V_per_m2": -13.3, "asymmetry": 0.53, "Vzz_axis": "along c (towards a neighbouring Sn)"}}}, "ground_state": {"method": "r²SCAN", "program": "dft", "energy_above_hull_meV_per_atom": 97, "magnetic_order": "none"}, "notes_on_the_results": {"notes": ["The parameters are for atoms at rest. Velocities are for the γ ray of 73 keV. The splitting has the sign of eQVzz, for the ground level's tabulated quadrupole moment Q of +751 mb (Stone, IAEA, INDC(NDS)-0833, 2021).", "By Löwdin's projections in the DFT code, Ir's d orbitals hold 8.26 electrons, and dxy + dx²−y² − (dxz + dyz)/2 − dz² is −0.02, with z along the axis of Vzz. These counts move charge from anions to cations, so they compare only between sites with like neighbours, and to about 0.03 electron. A positive imbalance makes Vzz more positive, but uneven p orbitals, which aren't counted, often outweigh it.", "The isomer shift is against Ir metal, from the density at the nucleus by a straight line that is fitted to the measured shifts of 7 sites. So few sites make the known error itself unsure, and five of them are complex ions, which we calculated in salts of our own choice."]}, "run_times": {"this_property": ["r²SCAN single point with electric field gradients (9 atoms, 1,600 k-points): 4.7 min on 4 vCPUs (Intel Xeon).", "r²SCAN single point with electric field gradients on a coarser k-mesh as a check (9 atoms, 720 k-points): 2.0 min on 4 vCPUs (Intel Xeon).", "r²SCAN single point (9 atoms, 432 k-points): 1.8 min on 4 vCPUs (Intel Xeon).", "Together these used 34 vCPU-minutes."]}}